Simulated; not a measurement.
{"subject": "A step of wet etching: the Ge–O bond of Ge(OH)₃–OH, attacked in water by HF₂⁻, with 3 further water molecules", "context": "The molecule can be a dissolved product of etching. The etchant is met in buffered and dilute HF. Clusters and etchants are crossed systematically, so this needn't be a workable etch, and one step's rate isn't a film's etch rate.", "cluster_smiles": "[OH][Ge:1]([OH])([OH])[OH:2]", "etchant_smiles": "[F-:3].F", "numbered_atoms": "1 is the centre, 2 leaves it, and 3 or an atom like it attacks. Protons on N, O, S and halogens are free to move, so the names are of the starting forms.", "total_charge": -1, "method": {"search": "A learned potential (OrbMol-v2), with a correction for the solvent that we fitted to DFT, searched at random for the complexes, intermediates and saddles, with protons passing directly or by way of the other molecules. It kept only paths on which the named etchant breaks the named bond, though a water may bind the centre too, and which leave the cluster's other bonds whole. So an attack by another of the molecules, on another bond or on a capping group may be faster. Most of that search ran on a quicker network that we taught to copy the potential, which then refined the lowest. All structures are closed shells, so no path by way of radicals, or of the solid's own electrons and holes, was searched.", "structures_and_vibrations": "B3LYP-D4 in PySCF, in a C-PCM continuum of water with SMD's radii (but at least 2 Å for metals), then converged the lowest candidates, followed each saddle downhill to both its ends by relaxations in short steps, and gave the vibrations, by differences of its forces. Its basis is def2-SVP on H to F, and def2-TZVP on heavier atoms without the main groups' f functions, with diffuse functions on N, chalcogens and halogens. Every structure, vibration and energy here is from DFT or beyond. ", "energies": "Final energies are single points by PySCF, in the def2-TZVPD basis with density fitting, in SMD's continuum of water at 25 °C, with SMD18's radii for Br and I and at least 2 Å for each metal. Elements past Kr have def2's scalar-relativistic core potentials, and there is no other relativity, no spin–orbit coupling and no counterpoise correction. The second continuum is C-PCM, with 1.2 times the van der Waals radii (1.32 Å for H, and at least 2.4 Å for metals) and no surface tensions. The values in a vacuum are on the same structures. There most ions with two or more negative charges don't bind their last electrons, which only the basis holds in. CCSD(T) is a composite estimate of its basis limit in a vacuum, with ωB97M-V's solvation energy added: Hartree–Fock in quadruple zeta, MP2's correlation extrapolated from triple and quadruple zeta (both by PySCF), and Psi4's DLPNO-CCSD(T) less its local MP2 in triple zeta, with its normal cut-offs, but for a tight one on pairs and looser ones on triples. The bases are jun-cc-pV(n+d)Z for H, B to F and Al to Cl, cc-pwCVnZ for the d block, and aug-cc-pwCVnZ less its highest diffuse shell for the heavier p block, with core potentials from Cu on. The d block's outer cores and the heavier p block's d shells are correlated, and other cores are frozen. On 14 small reactions of ours, the local approximation was 0.014 eV (0.6% of their mean size) from canonical CCSD(T) on average, and at most 0.04 eV (3%), and bound every complex a little too weakly.", "charges_and_bond_orders": "Charges, Wiberg's bond orders (both in intrinsic atomic orbitals) and frontier levels are ωB97M-V's in SMD. Atoms are numbered by their lines in that point's own structure, and angles are in degrees.", "free_energies": "A free energy adds to each method's energy the zero-point and thermal terms of a rigid rotor and harmonic oscillator, with Grimme's free-rotor entropy for soft modes, at 1 mol/L. Each state is the lowest arrangement that was found for it, with no symmetry number or entropy of conformers, so values are for one bond. Changes of conformer and of hydrogen bonds, the moves of protons away from an intermediate's centre or within the reactants' and products' complexes, and a metal's uptake of water are all taken to be fast.", "barriers_and_rates": "The barrier is the largest rise in free energy along the path, from the separate reactants, their complex, or any intermediate that is reached before that rise's top. B3LYP-D4, with estimated thermal terms, judges which minima off the path are so reached. But where such a minimum seemed deep enough to raise the barrier, and its way in lay within about 30 kJ/mol of that top, ωB97M-V at 25 °C settles it for all methods. Every method's barrier is along the path that is lowest by ωB97M-V, which needn't be its own lowest. Rates are Eyring's, with no tunnelling or recrossing. The continuum is that of pure water at 25 °C at every temperature, which is a rough stand-in for a hot or concentrated bath, and its own entropy is counted in the energy. Bringing molecules together costs a gas's entropy here, so a barrier from the separate reactants probably grows too fast with temperature, by roughly 15 kJ/mol in 100 K, and these rates give no reliable activation energy."}, "known_errors": "These calculations missed their check against measurements, in every method. On 31 measured rates of molecules in water, ωB97M-V's barriers are 13 kJ/mol (17%) off on average, which is over a hundredfold in rate. It orders 49 of 53 clearly different pairs of molecules' rates rightly, but its differences are about as far off as the measured ones are large. Against 19 etch rates of Si, Ge and their compounds, each taken as one site's barrier, it's 27 kJ/mol (30%) off, and orders only 16 of 21 clear pairs rightly, so it doesn't predict selectivities. Its 22 activation energies are 30 kJ/mol (51%) too low on average. No molecule tested an oxidation, fluoride's attack on Si, or any bond of Si or Ge but Si–O, and nothing tested HfO₂, ZrO₂, a low-k film or any III–V compound but AlN. In our own tests, three new searches in place of the one, with an earlier and less thorough way of following them up, moved 102 barriers by 4 kJ/mol (6%) on average, 13 of them by over 10, and by at most 26. Converging and vibrating the structures again in a triple-zeta basis on every atom moved 21 smaller cases' barriers by 1.2 kJ/mol (1.4%) on average, and by at most 4. The forces leave out the grid's response. Adding it, on a finer grid, moved 34 structures' free energies by 0.3 kJ/mol on average (0.4% of a typical barrier), and by at most 3.", "separate_reactants": {"about": "The zero of every level is the cluster alone at 1 mol/L, and the etchant together with its waters at 1 mol/L, each in the continuum. The etchant's waters are arranged as in a further search, for forms with fewer hydrogen bonds, whose softer vibrations lower the free energy. ", "cluster": {"centre": "Ge2", "centre's_charge": 1.8, "centre's_neighbours": [{"atoms": "Ge2–O5", "group": "OH, which leaves", "length_ang": 1.774, "bond_order": 0.78, "charge": -0.87, "hydrogen_bonds_accepted": 0}, {"atoms": "Ge2–O1", "group": "OH", "length_ang": 1.774, "bond_order": 0.78, "charge": -0.87, "hydrogen_bonds_accepted": 0, "angle_from_the_leaving_atom": 101}, {"atoms": "Ge2–O3", "group": "OH", "length_ang": 1.774, "bond_order": 0.78, "charge": -0.87, "hydrogen_bonds_accepted": 0, "angle_from_the_leaving_atom": 114}, {"atoms": "Ge2–O4", "group": "OH", "length_ang": 1.774, "bond_order": 0.78, "charge": -0.87, "hydrogen_bonds_accepted": 0, "angle_from_the_leaving_atom": 114}], "highest_filled_eV": -11.52, "lowest_empty_eV": 0.446}, "etchant_with_its_waters": {"molecules": "HF₂⁻ + 3 H₂O", "highest_filled_eV": -11.33, "imaginary_modes_counted_as_real_per_cm": ["52i"]}}, "mechanism": "associative: the centre takes a new group, and the bond breaks afterwards", "lowest_path_found": [{"point": "the reactants' complex", "molecules": "GeH₄O₄ + HF₂⁻ + 3 H₂O", "free_energy_at_25_C_kJ_per_mol": {"ωB97M-V": 20.0, "PBE0-D3(BJ)": 13.1, "r²SCAN-D4": 7.6, "LC-ωPBE-D3(BJ)": 24.4, "ωB97M-V in C-PCM": 9.1}, "energy_without_thermal_terms_by_ωB97M-V_kJ_per_mol": -56.8, "centre": "Ge2", "centre's_charge": 1.77, "centre's_neighbours": [{"atoms": "Ge2–O5", "group": "OH, which leaves", "length_ang": 1.777, "bond_order": 0.78, "charge": -0.89, "hydrogen_bonds_accepted": 0}, {"atoms": "Ge2–O1", "group": "OH", "length_ang": 1.78, "bond_order": 0.77, "charge": -0.9, "hydrogen_bonds_accepted": 0, "angle_from_the_leaving_atom": 111}, {"atoms": "Ge2–O3", "group": "OH", "length_ang": 1.758, "bond_order": 0.83, "charge": -0.89, "hydrogen_bonds_accepted": 0, "angle_from_the_leaving_atom": 104}, {"atoms": "Ge2–O4", "group": "OH", "length_ang": 1.787, "bond_order": 0.73, "charge": -0.87, "hydrogen_bonds_accepted": 1, "angle_from_the_leaving_atom": 111}]}, {"point": "saddle 1", "what": "Between the two ends of its descents, Ge2–F6 forms.", "unstable_mode_per_cm": "93i", "that_mode_mostly_changes": ["Ge2–F6"], "free_energy_at_25_C_kJ_per_mol": {"ωB97M-V": 36.1, "PBE0-D3(BJ)": 36.9, "r²SCAN-D4": 29.3, "LC-ωPBE-D3(BJ)": 44.2, "ωB97M-V in C-PCM": 20.5}, "energy_without_thermal_terms_by_ωB97M-V_kJ_per_mol": -41.7, "centre": "Ge2", "centre's_charge": 1.76, "centre's_neighbours": [{"atoms": "Ge2–O5", "group": "OH, which leaves", "length_ang": 1.78, "bond_order": 0.77, "charge": -0.87, "hydrogen_bonds_accepted": 0}, {"atoms": "Ge2–O1", "group": "OH", "length_ang": 1.777, "bond_order": 0.77, "charge": -0.91, "hydrogen_bonds_accepted": 0, "angle_from_the_leaving_atom": 99}, {"atoms": "Ge2–O3", "group": "OH", "length_ang": 1.795, "bond_order": 0.72, "charge": -0.85, "hydrogen_bonds_accepted": 1, "angle_from_the_leaving_atom": 116}, {"atoms": "Ge2–O4", "group": "OH", "length_ang": 1.795, "bond_order": 0.72, "charge": -0.84, "hydrogen_bonds_accepted": 1, "angle_from_the_leaving_atom": 117}, {"atoms": "Ge2–F6", "group": "F", "length_ang": 2.398, "bond_order": 0.16, "charge": -0.66, "hydrogen_bonds_accepted": 1, "angle_from_the_leaving_atom": 80}]}, {"point": "intermediate 1", "what": "an adduct", "molecules": "GeH₄O₄F⁻ + HF + 3 H₂O", "free_energy_at_25_C_kJ_per_mol": {"ωB97M-V": 18.2, "PBE0-D3(BJ)": 19.0, "r²SCAN-D4": 7.7, "LC-ωPBE-D3(BJ)": 26.2, "ωB97M-V in C-PCM": -0.1}, "energy_without_thermal_terms_by_ωB97M-V_kJ_per_mol": -61.4, "centre": "Ge2", "centre's_charge": 1.76, "centre's_neighbours": [{"atoms": "Ge2–O5", "group": "OH, which leaves", "length_ang": 1.816, "bond_order": 0.68, "charge": -0.85, "hydrogen_bonds_accepted": 1}, {"atoms": "Ge2–O1", "group": "OH", "length_ang": 1.815, "bond_order": 0.69, "charge": -0.85, "hydrogen_bonds_accepted": 1, "angle_from_the_leaving_atom": 119}, {"atoms": "Ge2–O3", "group": "OH", "length_ang": 1.802, "bond_order": 0.73, "charge": -0.89, "hydrogen_bonds_accepted": 0, "angle_from_the_leaving_atom": 120}, {"atoms": "Ge2–O4", "group": "OH", "length_ang": 1.867, "bond_order": 0.58, "charge": -0.83, "hydrogen_bonds_accepted": 1, "angle_from_the_leaving_atom": 93}, {"atoms": "Ge2–F7", "group": "F", "length_ang": 1.895, "bond_order": 0.46, "charge": -0.66, "hydrogen_bonds_accepted": 0, "angle_from_the_leaving_atom": 89}], "imaginary_modes_counted_as_real_per_cm": ["7i"]}, {"point": "saddle 2", "what": "Between the two ends of its descents, H14 moves from O10 to O5 and H20 moves from F7 to O10.", "unstable_mode_per_cm": "679i", "that_mode_mostly_changes": ["O5–H14", "O10–H14"], "free_energy_at_25_C_kJ_per_mol": {"ωB97M-V": 31.9, "PBE0-D3(BJ)": 27.6, "r²SCAN-D4": 11.2, "LC-ωPBE-D3(BJ)": 35.4, "ωB97M-V in C-PCM": 18.8}, "energy_without_thermal_terms_by_ωB97M-V_kJ_per_mol": -44.7, "centre": "Ge2", "centre's_charge": 1.76, "centre's_neighbours": [{"atoms": "Ge2–O5", "group": "OH, which leaves", "length_ang": 1.893, "bond_order": 0.53, "charge": -0.8, "hydrogen_bonds_accepted": 1}, {"atoms": "Ge2–O1", "group": "OH", "length_ang": 1.803, "bond_order": 0.72, "charge": -0.89, "hydrogen_bonds_accepted": 0, "angle_from_the_leaving_atom": 90}, {"atoms": "Ge2–O3", "group": "OH", "length_ang": 1.801, "bond_order": 0.72, "charge": -0.89, "hydrogen_bonds_accepted": 0, "angle_from_the_leaving_atom": 88}, {"atoms": "Ge2–O4", "group": "OH", "length_ang": 1.812, "bond_order": 0.69, "charge": -0.86, "hydrogen_bonds_accepted": 1, "angle_from_the_leaving_atom": 92}, {"atoms": "Ge2–F6", "group": "F", "length_ang": 1.885, "bond_order": 0.47, "charge": -0.66, "hydrogen_bonds_accepted": 0, "angle_from_the_leaving_atom": 178}], "other_changing_bonds": [{"atoms": "O5–H14", "length_ang": 1.251, "bond_order": 0.38}, {"atoms": "F7–H20", "length_ang": 1.281, "bond_order": 0.29}, {"atoms": "O10–H14", "length_ang": 1.169, "bond_order": 0.46}, {"atoms": "O10–H20", "length_ang": 1.099, "bond_order": 0.54}]}, {"point": "intermediate 2", "what": "an adduct", "molecules": "GeH₅O₄F + F⁻ + 3 H₂O", "free_energy_at_25_C_kJ_per_mol": {"ωB97M-V": 21.9, "PBE0-D3(BJ)": 22.5, "r²SCAN-D4": 7.9, "LC-ωPBE-D3(BJ)": 29.5, "ωB97M-V in C-PCM": 12.4}, "energy_without_thermal_terms_by_ωB97M-V_kJ_per_mol": -66.8, "centre": "Ge2", "centre's_charge": 1.76, "centre's_neighbours": [{"atoms": "Ge2–O5", "group": "OH₂, which leaves", "length_ang": 2.0, "bond_order": 0.41, "charge": -0.72, "hydrogen_bonds_accepted": 0}, {"atoms": "Ge2–O1", "group": "OH", "length_ang": 1.799, "bond_order": 0.73, "charge": -0.89, "hydrogen_bonds_accepted": 0, "angle_from_the_leaving_atom": 85}, {"atoms": "Ge2–O3", "group": "OH", "length_ang": 1.799, "bond_order": 0.72, "charge": -0.89, "hydrogen_bonds_accepted": 0, "angle_from_the_leaving_atom": 85}, {"atoms": "Ge2–O4", "group": "OH", "length_ang": 1.777, "bond_order": 0.78, "charge": -0.91, "hydrogen_bonds_accepted": 0, "angle_from_the_leaving_atom": 95}, {"atoms": "Ge2–F6", "group": "F", "length_ang": 1.857, "bond_order": 0.49, "charge": -0.65, "hydrogen_bonds_accepted": 0, "angle_from_the_leaving_atom": 173}]}, {"point": "saddle 3", "what": "Between the two ends of its descents, Ge2–O5 breaks.", "unstable_mode_per_cm": "92i", "that_mode_mostly_changes": ["Ge2–O5"], "free_energy_at_25_C_kJ_per_mol": {"ωB97M-V": 32.7, "PBE0-D3(BJ)": 31.6, "r²SCAN-D4": 21.5, "LC-ωPBE-D3(BJ)": 42.0, "ωB97M-V in C-PCM": 16.4}, "energy_without_thermal_terms_by_ωB97M-V_kJ_per_mol": -53.0, "centre": "Ge2", "centre's_charge": 1.8, "centre's_neighbours": [{"atoms": "Ge2–O5", "group": "OH₂, which leaves", "length_ang": 2.768, "bond_order": 0.09, "charge": -0.81, "hydrogen_bonds_accepted": 1}, {"atoms": "Ge2–O1", "group": "OH", "length_ang": 1.761, "bond_order": 0.8, "charge": -0.89, "hydrogen_bonds_accepted": 0, "angle_from_the_leaving_atom": 86}, {"atoms": "Ge2–O3", "group": "OH", "length_ang": 1.756, "bond_order": 0.83, "charge": -0.9, "hydrogen_bonds_accepted": 0, "angle_from_the_leaving_atom": 84}, {"atoms": "Ge2–O4", "group": "OH", "length_ang": 1.775, "bond_order": 0.77, "charge": -0.88, "hydrogen_bonds_accepted": 0, "angle_from_the_leaving_atom": 71}, {"atoms": "Ge2–F6", "group": "F", "length_ang": 1.779, "bond_order": 0.59, "charge": -0.6, "hydrogen_bonds_accepted": 0, "angle_from_the_leaving_atom": 168}]}, {"point": "the products' complex", "molecules": "GeH₃O₃F₂⁻ + 4 H₂O", "free_energy_at_25_C_kJ_per_mol": {"ωB97M-V": -6.6, "PBE0-D3(BJ)": 0.2, "r²SCAN-D4": -15.4, "LC-ωPBE-D3(BJ)": 7.0, "ωB97M-V in C-PCM": -18.1}, "energy_without_thermal_terms_by_ωB97M-V_kJ_per_mol": -96.7, "centre": "Ge2", "centre's_charge": 1.79, "centre's_neighbours": [{"atoms": "Ge2–O5", "group": "OH₂, which leaves", "length_ang": 3.933, "bond_order": 0, "charge": -0.81, "hydrogen_bonds_accepted": 1}, {"atoms": "Ge2–O1", "group": "OH", "length_ang": 1.811, "bond_order": 0.69, "charge": -0.86, "hydrogen_bonds_accepted": 1}, {"atoms": "Ge2–O3", "group": "OH", "length_ang": 1.794, "bond_order": 0.73, "charge": -0.86, "hydrogen_bonds_accepted": 1}, {"atoms": "Ge2–O4", "group": "OH", "length_ang": 1.799, "bond_order": 0.74, "charge": -0.89, "hydrogen_bonds_accepted": 0}, {"atoms": "Ge2–F6", "group": "F", "length_ang": 1.866, "bond_order": 0.46, "charge": -0.62, "hydrogen_bonds_accepted": 1}, {"atoms": "Ge2–F7", "group": "F", "length_ang": 1.863, "bond_order": 0.48, "charge": -0.66, "hydrogen_bonds_accepted": 0}]}], "barrier": {"at_25_C_kJ_per_mol": {"ωB97M-V": 36.1, "PBE0-D3(BJ)": 36.9, "r²SCAN-D4": 29.3, "LC-ωPBE-D3(BJ)": 44.2, "ωB97M-V in C-PCM": 20.5}, "range_over_the_methods_kJ_per_mol": 23.7, "that_range_as_percent_of_ωB97M-V's_barrier": 66, "by_ωB97M-V_it_runs": "from the separate reactants to saddle 1", "its_parts_by_ωB97M-V_kJ_per_mol": {"energy_in_a_vacuum": -119.9, "the_continuum": 78.2, "zero_point_energy": 15.9, "thermal_enthalpy": -7.1, "minus_T_times_entropy": 68.9}, "the_same_rise_by_the_structures'_B3LYP-D4_kJ_per_mol": 33.7}, "rates": [{"celsius": 25, "barrier_by_ωB97M-V_kJ_per_mol": 36.1, "log10_of_the_rate_per_second_with_1_mol_per_L_of_etchant": {"ωB97M-V": 6.5, "PBE0-D3(BJ)": 6.3, "r²SCAN-D4": 7.7, "LC-ωPBE-D3(BJ)": 5.1, "ωB97M-V in C-PCM": 9.2}, "log10_of_the_dilute_rate_constant_from_the_separate_reactants_by_ωB97M-V_L_per_mol_s": 6.5}, {"celsius": 80, "barrier_by_ωB97M-V_kJ_per_mol": 48.3, "log10_of_the_rate_per_second_with_1_mol_per_L_of_etchant": {"ωB97M-V": 5.7, "PBE0-D3(BJ)": 5.6, "r²SCAN-D4": 6.7, "LC-ωPBE-D3(BJ)": 4.5, "ωB97M-V in C-PCM": 8.0}}], "net_reaction": {"about": "That bond's reaction with the neutral reagent, between separate molecules in the continuum with no explicit water, each at 1 mol/L but for water, which is pure. Against eight measured equilibria, ωB97M-V's net reactions are 28 kJ/mol (109%) too favourable for the four in which HF replaces a borate's OH, and 6 (47%) off on average for the rest. Against the NBS tables (Wagman et al., J. Phys. Chem. Ref. Data 11, Suppl. 2, 1982), ωB97M-V in SMD hydrates a lone HF 14 kJ/mol (43%) too weakly, and a water 4 kJ/mol (16%) too strongly, which by itself makes the side with HF too high.", "smiles": "F + [OH][Ge]([OH])([OH])[OH] >> O + [OH][Ge]([OH])([OH])[F]", "free_energy_at_25_C_kJ_per_mol": {"ωB97M-V": -21.9, "PBE0-D3(BJ)": -20.6, "r²SCAN-D4": -23.5, "LC-ωPBE-D3(BJ)": -21.7, "CCSD(T)": -18.6, "ωB97M-V in C-PCM": -19.1}, "energy_without_thermal_terms_by_ωB97M-V_kJ_per_mol": -28.1}, "other_saddles_or_held_points": {"about": "These are the structures' own B3LYP-D4 energies, with no thermal terms, above the reactants' complex. None is on the paths above.", "list": [{"between": ["intermediate 1", "an adduct"], "is_a_saddle": true, "energy_kJ_per_mol": 12.7, "changing_bonds_ang": ["O–H 1.22", "O–H 1.19"]}, {"between": ["the products' complex", "intermediate 1"], "is_a_saddle": true, "energy_kJ_per_mol": 33.8, "changing_bonds_ang": ["Ge–O 2.88"]}]}, "starts_in_the_search": 9757, "series": ["Ge(OH)₃ bound to a bridge or a halogen, in which what changes is the group that leaves", "Ge(OH)₃–OH with each etchant"], "structures_ang": {"the separate cluster": ["O -1.188 -0.665 1.137", "Ge -0.001 0.001 0.000", "O -0.141 1.752 -0.248", "O -0.185 -0.582 -1.666", "O 1.512 -0.502 0.778", "H -2.104 -0.480 0.869", "H -0.057 2.251 0.581", "H -0.133 -1.550 -1.727", "H 2.297 -0.224 0.277"], "the reactants' complex": ["O 1.623 0.581 0.403", "Ge 0.645 -0.897 0.242", "O 0.568 -1.756 1.773", "O -1.012 -0.484 -0.281", "O 1.400 -2.053 -0.877", "F 2.510 -0.624 -2.945", "F 1.880 1.442 -2.131", "O -0.785 1.346 -2.257", "O -2.727 0.342 1.683", "O -0.975 -0.498 3.597", "H 1.764 0.999 -0.483", "H 0.024 -1.284 2.462", "H -0.993 0.174 -1.031", "H 1.805 -1.602 -1.653", "H 2.238 0.342 -2.598", "H -1.037 1.001 -3.128", "H 0.200 1.428 -2.287", "H -2.825 1.304 1.611", "H -2.135 0.087 0.931", "H -1.651 -0.110 2.984", "H -0.516 0.263 3.983"], "saddle 1": ["O 0.541 -1.546 1.316", "Ge 0.622 -0.967 -0.363", "O 1.570 0.552 -0.231", "O -1.105 -0.742 -0.798", "O 1.456 -2.360 -1.094", "F 0.774 -0.216 -2.635", "F 0.142 -1.285 -4.619", "O 0.941 2.301 1.800", "O -2.821 0.343 1.064", "O -0.711 0.336 2.873", "H 0.093 -0.895 1.916", "H 1.645 0.938 -1.122", "H -1.152 -0.380 -1.700", "H 1.603 -2.184 -2.037", "H 0.417 -0.819 -3.755", "H 1.748 2.477 2.308", "H 1.227 1.718 1.057", "H -2.248 -0.008 0.341", "H -3.075 1.232 0.774", "H -1.519 0.411 2.312", "H -0.147 1.095 2.594"], "intermediate 1": ["O 1.151 1.028 -1.263", "Ge 1.345 -0.572 -0.429", "O 2.902 -1.018 0.362", "O 0.759 0.131 1.198", "O -0.022 -1.767 -0.500", "F 0.876 -1.205 3.186", "F 1.992 -1.290 -2.059", "O -1.754 1.237 1.149", "O -0.986 2.715 -1.068", "O -2.625 -1.145 0.030", "H 1.416 0.940 -2.193", "H 3.474 -1.460 -0.285", "H 0.827 -0.641 2.321", "H -0.143 0.540 1.166", "H -1.692 -1.420 -0.153", "H -1.602 1.831 0.378", "H -2.190 0.437 0.771", "H -0.646 3.593 -0.837", "H -0.183 2.143 -1.155", "H -2.950 -1.777 0.688", "H 0.053 -2.300 -1.307"], "saddle 2": ["O 0.844 2.710 -0.630", "Ge -0.588 1.642 -0.390", "O -1.840 1.998 0.856", "O -0.773 0.167 -1.427", "O 0.358 0.667 0.929", "F -1.556 2.640 -1.664", "F -0.289 -3.173 0.897", "O 0.777 -2.116 -1.268", "O 2.612 -0.513 -0.067", "O -0.783 -1.150 2.049", "H 0.649 3.363 -1.321", "H -2.549 2.527 0.459", "H -1.249 0.389 -2.243", "H -0.247 -0.269 1.498", "H 0.197 -1.331 -1.397", "H 3.102 -1.001 0.611", "H 0.380 -2.576 -0.482", "H 2.052 -1.194 -0.527", "H 1.219 0.301 0.598", "H -0.576 -2.092 1.522", "H -1.738 -0.990 1.998"], "intermediate 2": ["O 0.807 2.573 -0.685", "Ge -0.742 1.726 -0.334", "O -1.768 2.199 1.066", "O -1.179 0.299 -1.297", "O 0.334 0.719 1.018", "F -1.673 2.845 -1.486", "F -1.003 -2.123 -0.356", "O 1.451 -2.752 -0.760", "O 2.494 -0.398 0.038", "O -0.945 -1.319 2.058", "H 0.657 3.244 -1.369", "H -2.489 2.771 0.758", "H -1.050 -0.594 -0.869", "H -0.172 -0.019 1.489", "H 1.559 -2.947 -1.702", "H 2.171 -1.270 -0.320", "H 0.476 -2.545 -0.639", "H 2.790 0.105 -0.736", "H 1.172 0.302 0.637", "H -1.047 -1.723 1.142", "H -1.843 -1.096 2.348"], "saddle 3": ["O -1.952 0.933 -0.003", "Ge -0.778 2.142 0.510", "O 0.402 1.681 1.726", "O -0.290 3.282 -0.760", "O 0.958 0.885 -1.241", "F -1.796 3.247 1.462", "F 2.227 0.109 0.909", "O -1.254 -1.665 0.253", "O -0.432 -1.279 -2.333", "O 1.027 -2.050 1.599", "H -1.659 -0.006 0.142", "H 1.135 1.063 1.406", "H 0.304 2.774 -1.346", "H 0.508 0.119 -1.665", "H 1.535 0.504 -0.530", "H -1.943 -2.266 0.576", "H -0.432 -1.862 0.785", "H -0.778 -1.561 -1.453", "H 0.137 -2.006 -2.626", "H 1.552 -1.238 1.328", "H 1.530 -2.807 1.262"], "the products' complex": ["O 1.312 -1.683 -0.230", "Ge -0.440 -1.508 -0.652", "O -1.425 -0.275 0.201", "O -1.187 -2.531 -1.930", "O 1.290 1.988 -1.156", "F 0.068 -0.315 -1.994", "F -0.892 -2.752 0.658", "O -1.381 2.364 -0.596", "O -0.330 0.638 2.556", "O 2.095 0.651 1.152", "H 1.406 -2.379 0.440", "H -0.414 2.387 -0.802", "H -1.574 -3.321 -1.522", "H 0.972 1.172 -1.596", "H 1.635 1.647 -0.297", "H -1.422 0.617 -0.228", "H -1.819 2.590 -1.431", "H -0.360 -0.049 3.239", "H -0.782 0.240 1.772", "H 1.940 -0.193 0.672", "H 1.309 0.712 1.743"]}, "run_times": ["search by a learned potential (OrbMol-v2) plus a model of solvation, 2 runs (12 to 21 atoms): 333 to 1,144 s each on 16 vCPUs (AMD EPYC, Intel Xeon).", "convergence of saddles, with the descents to their ends, by B3LYP-D4 in C-PCM water, in PySCF, 5 runs (21 atoms): 336 to 499 s each on 8 vCPUs (AMD EPYC, Intel Xeon).", "relaxation of the lowest candidates by B3LYP-D4 in C-PCM water, in PySCF, 5 runs (21 atoms): 257 to 332 s each on 8 vCPUs (AMD EPYC).", "vibrations by B3LYP-D4 in C-PCM water, in PySCF, 7 runs (21 atoms): 401 to 652 s each on 16 vCPUs (AMD EPYC, Intel Xeon).", "def2-TZVPD single points in PySCF, in four functionals in SMD water, and in ωB97M-V also in C-PCM and a vacuum, 14 runs (2 to 21 atoms): 11 to 735 s each on 4 vCPUs (AMD EPYC, Intel Xeon).", "search by a learned potential (OrbMol-v2) plus a model of solvation, 4 runs (2 to 9 atoms): 10 to 198 s each on 4 vCPUs (AMD EPYC, Intel Xeon).", "relaxation of the lowest candidates by B3LYP-D4 in C-PCM water, in PySCF, 5 runs (2 to 12 atoms): 12 to 105 s each on 4 vCPUs (AMD EPYC, Intel Xeon).", "vibrations by B3LYP-D4 in C-PCM water, in PySCF, 5 runs (2 to 12 atoms): 7 to 189 s each on 4 vCPUs (AMD EPYC)."]}